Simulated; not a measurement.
{"formula": "AlSb", "space_group": "P4_2/mnm", "property": "phonon spectrum", "method": {"name": "harmonic phonons by finite displacements in r²SCAN+rVV10", "program": "The DFT code for the forces and phonopy 4.13 for the interpolation, with our own scripts for the force constants and sums", "known_error": "In our tests of r²SCAN on insulators without moments, the highest optical frequency at Γ, without any longitudinal shift, was typically 1.3% from the measured one (91 crystals) and the entropy at 298 K 1.2% (62), with nine in ten within about 6 and 4%, but one soft polar mode was 30% too low."}, "notes": ["The force constants are from frozen waves at 7 distinct wavevectors, on a superlattice that is at least 17 Å across.", "The LO–TO splitting is from Born charges and ε∞ found by perturbation theory with r²SCAN.", "The optical frequencies at Γ are without the shift of the longitudinal modes.", "The sums over the modes are given whether or not the crystal survives to each temperature, and leave out anharmonicity and thermal expansion.", "An instability between the calculated wavevectors could be missed, as could a weak one to a uniform strain.", "The Debye temperature is that of a Debye spectrum with the same mean frequency, and can lie far from the usual one, which rests on the sound waves.", "The dispersion's lines are in the reciprocal axes of the conventional cell, and run from Γ up to the wave that doubles the primitive cell. A point with * is interpolated, which is least sure for the lowest branches, and can make a real mode imaginary. At ζ = 0 the longitudinal modes have their shift for that direction.", "The values leave out spin–orbit coupling.", "The remaining notes are on the crystal's structure and ground state.", "Without spin–orbit coupling, a narrow gap in r²SCAN+rVV10 of a compound of Sb, Te, Hg or Tl can be too wide as well as too narrow.", "With spin–orbit coupling a gap in r²SCAN+rVV10 is usually too narrow, so it needn't be nearer the real one than the gap without."], "caution": "Some of these results are doubtful; see the notes after them.", "values": {"has_imaginary_modes": null, "highest_frequency_cm-1": 352, "optical_frequencies_at_gamma_cm-1": [6, 46, 46, 71, 89, 93, 127, 127, 168, 253, 259, 292, 292, 300, 314, 314, 322, 322, 331, 331, 334], "highest_longitudinal_frequency_at_gamma_cm-1": 349, "frequencies_at_zone_boundary_cm-1": {"X": [41, 41, 42, 42, 66, 66, 80, 80, 90, 90, 148, 148, 254, 254, 290, 290, 305, 305, 320, 320, 329, 329, 340, 340], "A": [42, 42, 56, 56, 67, 67, 75, 75, 144, 144, 158, 158, 259, 259, 287, 287, 301, 301, 314, 314, 330, 330, 337, 337], "R": [49, 49, 65, 65, 80, 80, 92, 92, 141, 141, 143, 143, 256, 256, 286, 286, 302, 302, 312, 312, 314, 314, 332, 332], "M": [59, 59, 60, 60, 62, 62, 74, 74, 108, 108, 132, 132, 251, 251, 281, 281, 310, 310, 312, 312, 330, 330, 352, 352], "Z": [68, 68, 78, 78, 88, 88, 99, 99, 132, 132, 134, 134, 254, 254, 275, 275, 304, 304, 308, 308, 310, 310, 327, 327]}, "dispersion_cm-1": {"(ζ, 0, 0)": {"ζ = 0": [0, 0, 0, 6, 46, 46, 71, 89, 93, 127, 127, 168, 253, 259, 292, 299, 300, 314, 314, 322, 331, 331, 334, 338], "ζ = 1/8*": [12, 12, 18, 25, 46, 49, 71, 88, 91, 125, 129, 166, 253, 259, 292, 298, 301, 313, 314, 323, 330, 332, 333, 339], "ζ = 1/4*": [23, 23, 34, 46, 48, 55, 71, 86, 86, 118, 134, 161, 252, 258, 291, 294, 301, 310, 316, 325, 328, 332, 334, 340], "ζ = 3/8*": [33, 34, 43, 45, 61, 69, 70, 81, 83, 106, 140, 155, 252, 256, 291, 291, 303, 308, 317, 324, 327, 330, 337, 341], "ζ = 1/2": [41, 41, 42, 42, 66, 66, 80, 80, 90, 90, 148, 148, 254, 254, 290, 290, 305, 305, 320, 320, 329, 329, 340, 340]}, "(ζ, ζ, 0)": {"ζ = 0": [0, 0, 0, 6, 46, 46, 71, 89, 93, 127, 127, 168, 253, 259, 292, 299, 300, 314, 314, 322, 331, 331, 334, 338], "ζ = 1/8*": [17, 17, 27, 33, 49, 49, 71, 87, 89, 126, 128, 164, 252, 259, 291, 297, 301, 313, 314, 322, 330, 331, 335, 341], "ζ = 1/4*": [34, 35, 49, 54, 55, 64, 71, 77, 83, 120, 130, 155, 251, 256, 287, 291, 302, 311, 313, 325, 325, 330, 341, 346], "ζ = 3/8*": [49, 51, 58, 60, 65, 66, 68, 78, 92, 113, 131, 142, 251, 253, 283, 284, 305, 310, 312, 318, 328, 329, 349, 350], "ζ = 1/2": [59, 59, 60, 60, 62, 62, 74, 74, 108, 108, 132, 132, 251, 251, 281, 281, 310, 310, 312, 312, 330, 330, 352, 352]}, "(0, 0, ζ)": {"ζ = 0": [0, 0, 0, 6, 46, 46, 71, 89, 93, 127, 127, 168, 253, 259, 292, 292, 300, 314, 314, 322, 322, 331, 334, 349], "ζ = 1/8*": [22, 23, 23, 48, 62, 62, 81, 90, 94, 125, 125, 164, 253, 258, 290, 290, 301, 313, 313, 317, 317, 326, 329, 348], "ζ = 1/4*": [43, 45, 45, 83, 83, 88, 90, 95, 96, 123, 123, 155, 253, 256, 283, 283, 302, 305, 305, 314, 314, 318, 320, 345], "ζ = 3/8*": [62, 62, 63, 87, 88, 88, 98, 98, 116, 128, 128, 146, 254, 255, 277, 277, 303, 303, 305, 310, 310, 315, 319, 337], "ζ = 1/2": [68, 68, 78, 78, 88, 88, 99, 99, 132, 132, 134, 134, 254, 254, 275, 275, 304, 304, 308, 308, 310, 310, 327, 327]}}, "density_of_states": {"bin_width_cm-1": 20, "percent_of_modes": [0, 2, 10, 13, 10, 3, 6, 6, 0, 0, 0, 0, 8, 0, 8, 20, 11, 3]}, "mean_frequency_cm-1": 195, "mean_frequency_by_element_cm-1": {"Al": 273, "Sb": 117}, "debye_temperature_of_the_mean_frequency_K": 374, "widest_gap_cm-1": 83, "branch_groups": [{"branches": 12, "range_cm-1": [0, 168], "kinetic_energy_percent": {"Sb": 87, "Al": 13}}, {"branches": 2, "range_cm-1": [251, 259], "kinetic_energy_percent": {"Al": 85, "Sb": 15}}, {"branches": 10, "range_cm-1": [275, 352], "kinetic_energy_percent": {"Al": 87, "Sb": 13}}], "zero_point_energy_meV_per_atom": 36.3, "vibrational_free_energy_meV_per_atom": {"50 K": 35, "100 K": 31, "200 K": 11, "298 K": -18, "600 K": -151, "1000 K": -385}, "vibrational_entropy_J_per_K_mol_atoms": {"50 K": 5.0, "100 K": 12.4, "200 K": 24.5, "298 K": 33.2, "600 K": 49.8, "1000 K": 62.3}, "isochoric_heat_capacity_J_per_K_mol_atoms": {"50 K": 7.8, "100 K": 14.0, "200 K": 20.5, "298 K": 22.7, "600 K": 24.4, "1000 K": 24.7}, "isochoric_specific_heat_at_298_K_J_per_g_K": 0.306, "mean_on_site_force_constant_N_per_m": {"Al": 129, "Sb": 143}, "rms_displacement_along_one_axis_at_298_K_Å": null, "rms_displacement_along_one_axis_at_0_K_Å": null, "rms_displacement_by_axis_at_298_K_Å": null}, "measured": ["Measured on AlSb (zincblende, F-43m): Debye temperature 292 K (300 K).", "Measured on AlSb (F-43m): Debye temperature 292 K (referred to 0 K).", "Measured on AlSb (F-43m): Debye temperature 292 K.", "Measured on AlSb (F-43m): heat capacity 10.92 cal/(mol K) (273.15 K).", "Measured on AlSb (zincblende, F-43m): heat capacity 48.4 J/(mol K).", "Measured on AlSb (F-43m): highest zone-centre phonon 319 cm⁻¹ (infrared reststrahlen reflectivity).", "Measured on AlSb (cubic, F-43m): standard entropy 64.9 J/(mol K) (298 K).", "Measured on AlSb (zincblende, F-43m): standard entropy 65 J/(mol K) (298.15 K).", "Measured on AlSb (F-43m): zone-centre LO phonon 340 cm⁻¹ (300 K).", "Measured on AlSb (F-43m): zone-centre LO phonon 10.2 THz.", "Measured on AlSb (zincblende, F-43m): zone-centre LO phonon 340 cm⁻¹."], "structure": {"cell": {"a": 7.489, "c": 4.374}, "sites": [["Al", "4f", 0.1721, 0.1721, 0], ["Sb", "4g", 0.1864, 0.8136, 0]], "relaxed_in": "r²SCAN+rVV10", "starting_structure": "a calculated one from the Alexandria database"}, "ground_state": {"method": "r²SCAN+rVV10", "program": "dft", "energy_above_hull_meV_per_atom": 84, "magnetic_order": "none"}, "notes_on_the_results": {"notes": ["The mode of 6 cm⁻¹ at Γ is within the calculation's noise of zero, and so might be imaginary.", "The zone's boundary is listed only where a wave doubles the cell. The softest mode there has 83% of its kinetic energy on Sb and 17% on Al, and moves the atoms mostly along c.", "A mode at Γ or on the zone's boundary is too soft, beside the calculation's noise, to be sure of its frequency or that it's real, so the displacements are unsettled and may be far off, and the sums at 50 to 200 K are less sure than the rest.", "The remaining notes are on the crystal's structure and ground state.", "The crystal lies 84 meV per atom above another structure of this formula, a measured one (COD 9008832) in space group F-43m."]}, "run_times": {"this_property": ["r²SCAN+rVV10 single point (8 atoms, 128 k-points): 10 s on 4 vCPUs (AMD EPYC).", "r²SCAN+rVV10 single point, 24 runs: from 7 s (8 atoms, 128 k-points) to 58 s (32 atoms, 32 k-points) on 16 vCPUs, summing to 8.5 min.", "r²SCAN DFPT permittivity and Born charges with their ground state (8 atoms, 90 k-points, 360-point k-mesh for the density and further k-points of its own for the field's response): 41 s on 16 vCPUs (AMD EPYC).", "phonopy, phonon spectrum and thermal properties from given force constants (8 atoms): 2 s on 4 vCPUs (AMD EPYC).", "phonopy, phonon density of states from given force constants (8 atoms): 2 s on 4 vCPUs (AMD EPYC).", "phonopy, phonon dispersion from given force constants (8 atoms): 2 s on 4 vCPUs (AMD EPYC).", "Together these used 2.5 vCPU-hours."]}}